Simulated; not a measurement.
{"formula": "FeGa2Se2S2", "space_group": "C2", "property": "relaxed structure and formation energy", "method": {"name": "r²SCAN", "program": "dft", "known_error": "On compounds other than oxides and halides in our tests, it missed measured formation enthalpies by 0.06 eV per atom and volumes by 1.6% on average. Its competing phases and elements may have used any of our builds. Put on one zero, their energies agreed within 0.13 meV per atom in nine of ten, but about one magnetic run in fifty ended in another state."}, "notes": ["A learned potential took the relaxation's first steps, and DFT finished it. No distortion of lower symmetry was looked for, except any that an order of spins or orbitals brings, so the crystal may be unstable against one.", "The hull is built from a list of measured and predicted phases of these elements, in the same method. Most of those were relaxed by a learned potential and then loosely by DFT, which in a few left the potential's cell as it was.", "In our tests the cohesive energies of 22 transition metals missed by 0.4 eV per atom on average, and a compound carries its elements' errors in proportion.", "A label such as Ga1 counts that element's sites, in the structure's order.", "Our list of phases has no other structure of this formula, so none was compared.", "Its gap is called direct or indirect in the zone of the magnetic cell, which is twice as large as the crystal's primitive cell and folds its bands.", "r²SCAN can choose the wrong magnetic order, or give one to a crystal that really has none."], "caution": "Some of these results are doubtful; see the notes after them.", "values": {"formation_energy_eV_per_atom": -0.673, "energy_above_hull_meV_per_atom": 18, "cohesive_energy_eV_per_atom": 3.72, "band_gap_eV": 0.65, "gap_is_direct": false, "least_direct_gap_eV": 0.87, "density_g_per_cm3": 4.34, "volume_Å3_per_atom": 22.79, "magnetic_order": "antiferromagnetic", "kind_of_order_is_decided_in_this_method": true, "net_moment_μB_per_formula_unit": 0.0, "dimensions_of_bonding": 3, "is_polar": true, "nearest_neighbours_Å": {"Ga–S": 2.3, "Fe–S": 2.33, "Ga–Se": 2.4}, "neighbours": {"Fe": "2 S at 2.33 Å and 2 Se at 2.47 Å [FeS₂Se₂ tetrahedron, angles 105 to 116°]", "Ga1": "2 S at 2.31 Å and 2 Se at 2.41 Å [GaS₂Se₂ tetrahedron]", "Ga2": "2 S at 2.30 Å and 2 Se at 2.40 Å [GaS₂Se₂ tetrahedron, angles 107 to 116°]", "Se": "2 Ga at 2.40 and 2.41 Å and 1 Fe at 2.47 Å", "S": "2 Ga at 2.30 and 2.31 Å and 1 Fe at 2.33 Å"}, "shortest_distances_of_other_pairs_Å": {"Fe–Ga": 3.74, "Ga–Ga": 3.75}, "lowest_mixture_of_other_formulas": [{"formula": "Ga2Se3", "space_group": "Cc", "share_of_atoms": 0.476, "formation_energy_eV_per_atom": -0.704, "structure_is_from": "the Materials Project"}, {"formula": "FeGa2S4", "space_group": "P-42m", "share_of_atoms": 0.333, "formation_energy_eV_per_atom": -0.753, "structure_is_from": "our own calculations"}, {"formula": "FeS", "space_group": "P4/nmm", "share_of_atoms": 0.191, "formation_energy_eV_per_atom": -0.55, "structure_is_from": "the Materials Project"}], "energy_above_that_mixture_meV_per_atom": 18}, "structure": {"cell": {"a": 7.714, "b": 10.479, "c": 5.458, "beta": 133.68}, "sites": [["Fe", "2a", 0, 0, 0], ["Ga", "2a", 0, 0.492, 0], ["Ga", "2b", 0, 0.7375, 0.5], ["Se", "4c", 0.2355, 0.359, 0.4987], ["S", "4c", 0.2394, 0.6184, 0.9896]], "relaxed_in": "r²SCAN", "before_relaxation": {"source": "a calculated one from the Open Quantum Materials Database", "space_group": "C2", "cell": {"a": 7.707, "b": 10.602, "c": 5.491, "beta": 133.91}, "sites": [["Fe", "2a", 0, 0, 0], ["Ga", "2a", 0, 0.496, 0], ["Ga", "2b", 0, 0.739, 0.5], ["Se", "4c", 0.2364, 0.3622, 0.5052], ["S", "4c", 0.247, 0.6205, 0.9941]]}}, "notes_on_the_results": {"notes": ["Through its 2 Se and 2 S, Fe shares corners with 8 Ga. Through its 2 Se and 2 S, each Ga shares corners with 4 Fe and 4 Ga (Ga–S/Se–Ga 107 to 109°).", "The formation energy is relative to ferromagnetic bcc Fe, α-Ga, trigonal Se and orthorhombic S₈.", "The FeGa₂S₄ in the mixture lies 32 meV per atom below a measured form, which is in space group P-3m1 (COD 1524268).", "Without a U, the gap in r²SCAN of a compound with moments on an open d shell can be several times too narrow."]}, "run_times": {"relaxation_and_ground_state": ["The learned potential PET-OMat, first guess at the structure, which DFT may not use (7 atoms): 10 s on 4 vCPUs (AMD EPYC).", "r²SCAN single point, 5 runs (7 atoms): from 11 s (128 k-points, light settings) to 48 s (256 k-points, spin-polarised) on 4 vCPUs (AMD EPYC), summing to 2.3 min.", "r²SCAN single point, 6 runs (14 atoms, spin-polarised): from 12 s (64 k-points, light settings) to 31 s (128 k-points) on 16 vCPUs (AMD EPYC), summing to 97 s.", "r²SCAN relaxation (7 atoms, 128 k-points, spin-polarised, 6 steps): 19 s on 16 vCPUs (AMD EPYC).", "r²SCAN single point with band energies, 3 runs (14 atoms, 128 k-points, spin-polarised): from 40 s (bands at 15 k-points) to 1.8 min (bands at 235 k-points) on 16 vCPUs (AMD EPYC), summing to 3.1 min.", "Together these used 91 vCPU-minutes."]}}